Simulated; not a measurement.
{"formula": "SrF4", "space_group": "C2/m", "property": "phonon spectrum", "method": {"name": "harmonic phonons by finite displacements in r²SCAN", "program": "Our DFT code for the forces and phonopy 4.13 for the interpolation, with our own scripts for the force constants and sums", "known_error": "In our tests of r²SCAN, 11 of 136 crystals with a measured structure had an imaginary mode, and in 7 crystals whose lowest mode was at 20i to 73i cm⁻¹, VASP's lay within 9 cm⁻¹ of it."}, "notes": ["The LO–TO splitting is from Born charges and ε∞ found by perturbation theory in our DFT code with r²SCAN.", "The zone's boundary is listed only where a wave doubles the cell.", "A negative frequency is an imaginary one.", "Wavevectors q are in the reciprocal axes of the conventional cell.", "The remaining notes are on the crystal's structure and ground state.", "The gap of a halide in r²SCAN is typically 25 to 35% too narrow, by our tests."], "caution": "Some of these results are doubtful; see the notes after them.", "values": {"has_imaginary_modes": true, "most_imaginary_frequency_cm-1": -20, "most_imaginary_at": "q = (0, 1/3, 1/2)", "highest_frequency_cm-1": 636, "optical_frequencies_at_gamma_cm-1": [85, 128, 153, 186, 241, 247, 263, 263, 264, 304, 344, 563], "frequencies_at_zone_boundary_cm-1": {"q = (1, 0, 0)": [21, 108, 119, 124, 135, 173, 199, 200, 220, 269, 276, 299, 301, 358, 590], "q = (1/2, 1/2, 1/2)": [27, 88, 109, 118, 134, 177, 178, 203, 241, 259, 281, 302, 304, 352, 592], "q = (0, 0, 1/2)": [46, 58, 89, 112, 121, 139, 230, 239, 247, 280, 287, 296, 318, 339, 571], "q = (1/2, 1/2, 0)": [49, 93, 110, 122, 140, 182, 184, 234, 244, 254, 264, 299, 328, 339, 565], "q = (1, 0, 1/2)": [53, 104, 104, 124, 146, 158, 183, 184, 238, 260, 280, 304, 308, 330, 636]}, "dispersion_cm-1": {"(ζ, 0, 0)": {"ζ = 0": [0, 0, 0, 86, 128, 153, 194, 241, 247, 263, 264, 304, 344, 393, 563], "ζ = 1/4*": [28, 42, 65, 93, 126, 149, 192, 238, 243, 263, 266, 304, 339, 389, 566], "ζ = 1/2": [36, 78, 102, 122, 129, 138, 185, 230, 235, 262, 270, 303, 324, 378, 575], "ζ = 3/4*": [28, 102, 119, 120, 131, 165, 182, 218, 225, 265, 274, 302, 307, 365, 585], "ζ = 1": [21, 108, 119, 124, 135, 173, 199, 200, 220, 269, 276, 299, 301, 358, 590]}, "(0, ζ, 0)": {"ζ = 0": [0, 0, 0, 85, 143, 153, 186, 241, 263, 263, 264, 304, 344, 363, 563], "ζ = 1/4": [37, 61, 91, 98, 135, 153, 177, 244, 251, 262, 267, 306, 329, 358, 563], "ζ = 1/2": [31, 99, 111, 113, 158, 167, 182, 236, 239, 260, 269, 298, 308, 349, 568], "ζ = 3/4*": [22, 117, 124, 130, 152, 182, 186, 204, 229, 263, 280, 283, 307, 356, 586], "ζ = 1": [21, 108, 119, 124, 135, 173, 199, 200, 220, 269, 276, 299, 301, 358, 590]}, "(0, 0, ζ)": {"ζ = 0": [0, 0, 0, 128, 136, 156, 241, 247, 253, 263, 264, 304, 328, 344, 563], "ζ = 1/8*": [15, 20, 34, 125, 134, 153, 241, 246, 248, 266, 270, 303, 325, 344, 564], "ζ = 1/4*": [30, 38, 63, 120, 130, 146, 237, 243, 246, 272, 279, 301, 321, 343, 567], "ζ = 3/8*": [42, 52, 82, 114, 124, 141, 232, 240, 247, 277, 285, 298, 319, 341, 570], "ζ = 1/2": [46, 58, 89, 112, 121, 139, 230, 239, 247, 280, 287, 296, 318, 339, 571]}}, "density_of_states": {"bin_width_cm-1": 40, "percent_of_modes": [5, 4, 14, 13, 11, 9, 16, 13, 7, 1, 0, 0, 0, 0, 5, 1], "percent_imaginary": 0.3}, "mean_frequency_cm-1": null, "zero_point_energy_meV_per_atom": null, "vibrational_entropy_J_per_K_mol_atoms": null, "isochoric_heat_capacity_J_per_K_mol_atoms": null}, "structure": {"cell": {"a": 7.038, "b": 4.04, "c": 5.412, "beta": 116.79}, "sites": [["Sr", "2a", 0, 0, 0], ["F", "4i", 0.2731, 0, 0.8331], ["F", "4i", 0.4336, 0, 0.5798]], "relaxed_in": "r²SCAN", "starting_structure": "a calculated one from the Open Quantum Materials Database"}, "ground_state": {"method": "r²SCAN", "program": "our DFT code", "energy_above_hull_meV_per_atom": 78, "magnetic_order": "none"}, "notes_on_the_results": {"notes": ["The force constants are from frozen waves at 14 distinct wavevectors, on a superlattice that is at least 13 Å across. One more wave was calculated, where the interpolation was imaginary. 3 further waves were calculated apart, and the interpolation doesn't use them.", "There are imaginary modes at 2 of the 18 wavevectors that were calculated. The lowest calculated mode is 20i cm⁻¹ at q = (0, 1/3, 1/2). It has 62% of its kinetic energy on Sr and 38% on F. Sr moves furthest. So the crystal would probably distort at 0 K, unless zero-point motion prevents it. Heat can make such a structure stable, which harmonic phonons can't show. The interpolation between the waves goes down to 42i cm⁻¹, which may be its own error.", "At q = (0, 1/4, 0) it gave 43i, and a frozen wave 37.", "The optical frequencies at Γ are without the shift of the longitudinal modes, which takes none above the highest.", "The sums over the modes don't count as values, since they need every mode to be real. With every imaginary mode, which is 0.3% of all, taken as a real one of the same size, the sums over the zone give a mean frequency of 225 cm⁻¹, a zero-point energy of 41.9 meV per atom, and at 298 K an entropy of 29.4 and a heat capacity of 22.2 J/(K·mol of atoms). The lowest gap in the spectrum runs from 412 to 554 cm⁻¹.", "The dispersion's lines are in the reciprocal axes of the conventional cell, and run from Γ up to the wave that doubles the primitive cell. A point with * is interpolated, which is least sure for the lowest branches, and can make a real mode imaginary. At ζ = 0 the longitudinal modes have their shift for that direction. A mode with * that lies below the lowest calculated one may be the interpolation's own error. Here the interpolation may well make the lowest modes too soft.", "The remaining notes are on the crystal's structure and ground state.", "The crystal's relaxation began in space group P-1 with 10 atoms in the primitive cell, and ended within 0.03 Å of the higher symmetry of space group C2/m."]}, "run_times": {"this_property": ["Our DFT code, r²SCAN single point, 53 runs: from 10 s (5 atoms, 384 k-points) to 31 s (10 atoms, 192 k-points) on 4 vCPUs (AMD EPYC), summing to 16 min.", "Our DFT code, r²SCAN single point, 82 runs: from 8 s (20 atoms, 96 k-points) to 41 s (40 atoms, 48 k-points) on 16 vCPUs (AMD EPYC), summing to 20 min.", "Our DFT code, r²SCAN DFPT permittivity and Born charges with their ground state (5 atoms, 240 k-points, further k-points of its own for the field's response): 8 s on 16 vCPUs (AMD EPYC).", "phonopy, phonon spectrum and thermal properties from given force constants (5 atoms): 4 s on 4 vCPUs (AMD EPYC).", "phonopy, phonon density of states from given force constants (5 atoms): 3 s on 4 vCPUs (AMD EPYC).", "phonopy, phonon dispersion from given force constants (5 atoms): 2 s on 4 vCPUs (AMD EPYC).", "Together these used 6.3 vCPU-hours."]}}